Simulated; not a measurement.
{"formula": "AgMg2InS4", "space_group": "I-42m", "property": "second-order optical susceptibility", "method": {"name": "r²SCAN perturbation theory to third order, for the electrons at low frequency with the ions held", "program": "The DFT code, with our own scripts for the figures over directions", "known_error": "In our tests on 17 crystals with gaps over 1.5 eV in r²SCAN, a main entry was typically 15% from the one measured with infrared light and at worst 3 times it, in NaNO₂, and small entries were far rougher."}, "notes": ["The response has local fields but no excitons, and keeps r²SCAN's own gap, which is about 2.2 eV on its k-mesh, though a mesh can miss the band edges.", "d is half of χ⁽²⁾, in Voigt's notation with x, y and z along a, b and c. Symmetry, and Kleinman's at low frequency, gives the entries that aren't listed, and all change sign in the inverted crystal.", "A powder's d is Kurtz and Perry's root mean square over orientations, which ignores phase matching. The largest d is a size, without its sign.", "Miller's ratio is the powder's d over the cube of the mean linear susceptibility.", "A direction in square brackets is a lattice vector's.", "The remaining notes are on the crystal's structure and ground state.", "r²SCAN puts Cu's and Ag's filled d levels too high, so such a compound's gap is typically 0.6 to 1.1 eV too narrow, and can close."], "values": {"powder_d_pm_per_V": 3.79, "largest_d_with_pump_and_harmonic_polarised_alike_pm_per_V": 5.18, "light_polarised_for_that_d": "along [221]", "d_pm_per_V": {"d14": -4.49}, "refractive_indices_for_light_polarised": {"across c": 2.206, "along c": 2.176}, "miller_ratio_pm_per_V": 0.068}, "structure": {"cell": {"a": 5.797, "c": 11.238}, "sites": [["Ag", "2a", 0, 0, 0], ["Mg", "4d", 0, 0.5, 0.25], ["In", "2b", 0, 0, 0.5], ["S", "8i", 0.2429, 0.2429, 0.3698]], "relaxed_in": "r²SCAN", "starting_structure": "a calculated one from the Alexandria database"}, "ground_state": {"method": "r²SCAN", "program": "dft", "energy_above_hull_meV_per_atom": 15, "magnetic_order": "none"}, "run_times": {"this_property": ["r²SCAN DFPT Raman tensors and χ⁽²⁾ with their ground state (8 atoms, 4×4×4 k-mesh, 6×6×6 k-mesh for the density and further k-points of its own for the field's response): 49 s on 16 vCPUs (AMD EPYC)."]}}